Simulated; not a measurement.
{"formula": "Sc2HfIr3", "space_group": "P4/mmm", "property": "electric field gradients and quadrupole couplings", "method": {"name": "r²SCAN", "program": "dft", "known_error": "These runs use's own PAW data, which differ from the ground state's."}, "notes": ["The gradients are for atoms at rest. Vzz is the tensor's principal value of largest size. A coupling is the size of eQVzz/h, for the isotope's tabulated quadrupole moment Q (Stone, IAEA, INDC(NDS)-0833, 2021). A site's number counts its element's sites in the structure's order.", "Spin–orbit coupling is left out, which can move the gradients at and beside Hf and Ir. In our tests it moved some heavy elements' by next to nothing, and Bi's in Bi₂Se₃ by over half."], "caution": "Some of these results are doubtful; see the notes after them.", "values": {"sites": {"Sc": {"Vzz_1e21_V_per_m2": -1.03, "asymmetry": 0.0, "isotope": "45Sc", "quadrupole_coupling_size_MHz": 5.47, "highest_NQR_line_MHz": 1.17}, "Hf": {"Vzz_1e21_V_per_m2": -3.0, "asymmetry": 0.0, "isotope": "177Hf", "quadrupole_coupling_size_MHz": 244, "highest_NQR_line_MHz": 52.3}, "Ir1": {"Vzz_1e21_V_per_m2": 14.3, "asymmetry": 0.0, "Vzz_axis": "along c", "isotope": "191Ir", "quadrupole_coupling_size_MHz": 282, "highest_NQR_line_MHz": 141}, "Ir2": {"Vzz_1e21_V_per_m2": 5.14, "asymmetry": 0.0, "Vzz_axis": "along c", "isotope": "191Ir", "quadrupole_coupling_size_MHz": 101, "highest_NQR_line_MHz": 50.7}}}, "structure": {"cell": {"a": 3.14, "c": 10.3}, "sites": [["Sc", "2g", 0, 0, 0.3379], ["Hf", "1a", 0, 0, 0], ["Ir", "1d", 0.5, 0.5, 0.5], ["Ir", "2h", 0.5, 0.5, 0.164]], "relaxed_in": "r²SCAN", "starting_structure": "a calculated one from the Alexandria database"}, "ground_state": {"method": "r²SCAN", "program": "dft", "energy_above_hull_meV_per_atom": 17, "magnetic_order": "none"}, "notes_on_the_results": {"notes": ["By Löwdin's projections in the DFT code, Ir1's d orbitals hold 8.11 electrons, and dxy + dx²−y² − (dxz + dyz)/2 − dz² is −0.10, with z along the axis of Vzz; Ir2's d orbitals hold 8.06 electrons, and dxy + dx²−y² − (dxz + dyz)/2 − dz² is −0.11, with z along the axis of Vzz. These counts move charge from anions to cations, so they compare only between sites with like neighbours, and to about 0.03 electron. A positive imbalance makes Vzz more positive, but uneven p orbitals, which aren't counted, often outweigh it.", "The gradient at Ir1 and Ir2 is less sure than the known error says.", "At Sc and Hf, a coarser mesh of k-points may change the gradient by up to a quarter, or by 0.04 × 10²¹ V/m² where it is small.", "The remaining notes are on the crystal's structure and ground state.", "Another structure of this formula, one from Alexandria in space group Cmmm, lies 6 meV per atom below the crystal."]}, "run_times": {"this_property": ["r²SCAN single point with electric field gradients (6 atoms, 3,920 k-points): 90 s on 4 vCPUs (Intel Xeon).", "r²SCAN single point with electric field gradients on a coarser k-mesh as a check (6 atoms, 1,800 k-points): 68 s on 4 vCPUs (Intel Xeon).", "r²SCAN single point (6 atoms, 864 k-points): 13 s on 4 vCPUs (AMD EPYC).", "Together these used 11 vCPU-minutes."]}}